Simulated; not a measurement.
{"formula": "K3NaAg2As2", "space_group": "Pm", "property": "refractive index and optical absorption", "method": {"name": "r²SCAN+rVV10 by independent particles, moved to HSE06's gap, without excitons, local fields, phonons or spin–orbit coupling", "program": "dft", "known_error": "In our tests on 54 crystals with direct gaps over 1.2 eV, it missed the refractive index measured below the gap by 3% on average, while Abbe numbers were about a quarter too high, and absorption near the edge was often only half the measured."}, "notes": ["The onsets share the error of HSE06's gap. In our tests on 80 compounds of Cu or Ag, HSE06 missed the measured gap by 0.35 eV on average, and was usually too narrow.", "The remaining notes are on the crystal's structure and ground state.", "The gap in r²SCAN+rVV10 is typically 20 to 30% too narrow, by our tests."], "caution": "Some of these results are doubtful; see the notes after them.", "values": {"refractive_index_at_long_wavelengths": 2.68, "electronic_permittivity": 7.24, "refractive_index_at_589_nm": 3.63, "refractive_index_at_589_nm_by_polarisation": {"at 36° from c": 2.9, "at 48° from a": 3.62, "along b": 4.36}, "birefringence_at_long_wavelengths": 0.502, "birefringence_at_589_nm": 1.463, "abbe_number": null, "onset_of_direct_absorption_at_1_per_μm_eV": 1.99, "onset_above_band_gap_eV": 0.45, "onset_of_direct_absorption_at_10_per_μm_eV": 2.21, "direct_absorption_at_589_nm_per_μm": 5.7, "efficiency_of_an_ideal_solar_cell_0.5_μm_thick_by_direct_absorption_percent": 17.5}, "structure": {"cell": {"a": 6.102, "b": 5.834, "c": 6.33, "beta": 102.1}, "sites": [["K", "1a", 0, 0, 0], ["K", "1a", 0.3552, 0, 0.6667], ["K", "1b", 0.0794, 0.5, 0.371], ["Na", "1b", 0.7146, 0.5, 0.6973], ["Ag", "2c", 0.5435, 0.2495, 0.1943], ["As", "1a", 0.8046, 0, 0.4642], ["As", "1b", 0.2985, 0.5, 0.9134]], "relaxed_in": "r²SCAN+rVV10", "starting_structure": "a calculated one from the Open Quantum Materials Database"}, "ground_state": {"method": "r²SCAN+rVV10", "program": "dft", "energy_above_hull_meV_per_atom": 18, "magnetic_order": "none"}, "notes_on_the_results": {"notes": ["Every transition is moved up by 0.34 eV, which makes the least direct gap 1.84 eV, as in HSE06. The band gap in HSE06 is 1.54 eV, and without phonons nothing is absorbed between the two.", "The transition across r²SCAN+rVV10's least direct gap, at Γ, is weak: its Kane energy 2|p|²/m is 0.17 eV, as a mean over polarisations. The first transition at that point whose mean Kane energy is 1 eV or more lies 0.15 eV higher.", "Some polarisation reaches 1 per μm at 1.97 eV, and at 2.17 eV all of them do, a spread of 0.20 eV. The first polarisation lies along b and the last at 39° from a, 90° apart.", "Up to 9 eV, the mean ε₂, smoothed by 0.1 eV, has a peak of 12 at 3.5 eV.", "Light of 589 nm lies above the direct gap, so the index there is the real part of a complex one, which we haven't tested and which can change fast with the wavelength. The mean index rises by 0.1620 from 656 to 486 nm, for an Abbe number of 16.2, which doesn't count, since the crystal absorbs at or near those wavelengths.", "The mean indices, the absorption, its onsets and the efficiency are from n and k averaged over the three principal polarisations, whose permittivities are the eigenvalues of the complex tensor. The electronic permittivity is the mean of those eigenvalues in the static limit, and so needn't be the mean index squared. At 589 nm the three polarisations have indices of 2.90, 3.62 and 4.36, and coefficients 4πk/λ of 2.7, 0.44 and 14 per μm. The onsets that are given for single polarisations are for linear ones, which needn't be these. Where the polarisations differ much, a real film or powder can be far from their mean, depending on its grains' size and orientation.", "Sunlight (AM1.5G) offers 27.8 mA/cm² above the band gap of 1.54 eV, of which a film 500 nm thick on a mirror, with no reflection at its front, absorbs 15.5 by direct transitions. With only the radiative loss of a perfect absorber with that gap, a film's efficiency would be 17.5%. With so indirect a gap a real film also absorbs with a phonon's help, as silicon does, and could be far more efficient."]}, "run_times": {"this_property": ["HSE06 single point with band energies (8 atoms, 80 k-points, bands at 4 k-points): 42 s on 16 vCPUs (Intel Xeon).", "r²SCAN+rVV10 single point with independent-particle optics (8 atoms, 80 k-points, 92 bands, k·p interpolation between the k-points): 64 s on 4 vCPUs (Intel Xeon).", "r²SCAN+rVV10 single point with independent-particle optics (8 atoms, 80 k-points, 1 k-point for the optics, 13 empty bands): 43 s on 4 vCPUs (Intel Xeon).", "Together these used 18 vCPU-minutes."]}}